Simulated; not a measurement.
{"formula": "CaAu6Sb2", "space_group": "C2/m", "property": "orbital make-up of the electronic states", "method": {"name": "r²SCAN, with Löwdin's projections of the states", "program": "our DFT code", "known_error": "In our tests on 61 crystals, our DFT code and VASP agreed within 0.05 eV on a centre and 1 point on a share nine times in ten, but another choice of orbitals often changes a share by 10 to 60% of itself, and typically moves a centre by 0.1 eV, or by 0.3 for an early metal's d and 0.7 for a metal's p."}, "notes": ["Our DFT code projects the states on free atoms' orbitals, made orthogonal by Löwdin's method, and our own script averages over energy, so counts and shares are approximate.", "A shell's centre is the mean energy of the middle 80% of its filled states, over all its element's atoms, and its marks are the means around their 10% and 90% points. Its count includes its share of the bonds, so a formally empty shell has one too.", "Energies are from the Fermi level, and states are counted down to −12 eV, or −17 for Sb 5s and Sb 5p. A shell may have gaps between its marks, so its centre is a mean and needn't be a level. Weight in a distant band can pull a mark far out, and the centre too.", "Densities of states are of both spins, and are converged to about 5%, except beside narrow peaks and in dips. Those at the Fermi level are averaged over about 0.1 eV, so beside a steep edge they take in its tail.", "The rest of the states lies in shells that aren't named, such as most elements' outer s, or in no orbital, as between the atoms. Most metals' empty p shells aren't projected on, so their neighbours' counts and shares take in part of that weight.", "The empty d shell of Ca is projected on for the shares, and not for the counts.", "The d shell of Ca is wide enough to take in part of the neighbours' states, so its weight at the Fermi level can be too high.", "These states are calculated without spin–orbit coupling, which would split Au 5d and Sb 5p."], "values": {"filled_shells": {"Au 5d": {"electrons_per_atom": 9.7, "centre_eV": -4.6, "lower_mark_eV": -6.2, "upper_mark_eV": -3.1}, "Sb 5s": {"electrons_per_atom": 1.8, "centre_eV": -9.57, "lower_mark_eV": -11.2, "upper_mark_eV": -2.7}, "Sb 5p": {"electrons_per_atom": 3.6, "centre_eV": -3.72, "lower_mark_eV": -6.9, "upper_mark_eV": -0.6}}, "states_at_the_fermi_level_per_eV_per_atom": 0.32, "mean_states_per_eV_per_atom_in_ranges_from_the_fermi_level": {"−1.5 to 0 eV": 0.33, "−0.3 to 0 eV": 0.3, "0 to 0.3 eV": 0.3, "0 to 1.5 eV": 0.34}, "shares_at_the_fermi_level_percent": {"Sb 5p": 43, "Au 5d": 17, "Ca 3d": 7, "Sb 5s": 3, "the rest": 31}, "states_at_the_fermi_level_per_eV_per_atom_of_its_element": {"Ca 3d": 0.2, "Au 5d": 0.081, "Sb 5s": 0.039, "Sb 5p": 0.61}}, "structure": {"cell": {"a": 7.602, "b": 13.815, "c": 4.35, "beta": 116.77}, "sites": [["Ca", "2a", 0, 0, 0], ["Au", "4i", 0.3245, 0, 0.6833], ["Au", "8j", 0.1929, 0.172, 0.7742], ["Sb", "4h", 0, 0.3474, 0.5]], "relaxed_in": "r²SCAN", "starting_structure": "a calculated one from the Alexandria database"}, "ground_state": {"method": "r²SCAN", "program": "our DFT code", "energy_above_hull_meV_per_atom": 97, "magnetic_order": "none"}, "notes_on_the_results": {"notes": ["Within 1.5 eV of the Fermi level the density of states, per eV and atom and averaged over about 0.1 eV, is highest (0.42) at +1.05 eV. Within 1.5 eV of the Fermi level it is lowest (0.27) at +0.30 eV."]}, "run_times": {"this_property": ["Our DFT code, r²SCAN single point with density of states, 2 runs (9 atoms, 9×9×9 k-mesh, 16×16×16 k-mesh for the density of states): 83 s to 2.6 min each on 16 vCPUs.", "Of these, the runs added for the analysis of the shells (methods run: r²SCAN) used 42 vCPU-minutes.", "Of these, the runs added for the analysis of the Fermi level (methods run: r²SCAN) used 22 vCPU-minutes.", "A calculation may also rest on runs that weren't added for it."]}}